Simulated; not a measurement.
{"formula": "CuMgO2", "space_group": "I4_1/amd", "property": "electric field gradients and quadrupole couplings", "method": {"name": "r²SCAN+U (U = 3 eV on Cu)", "program": "dft", "known_error": "In our tests on 74 crystals, none a known magnet or with a U, 83 quadrupole couplings lay typically 10% from the measured ones, but small ones can be far off, and in four salts with nearly degenerate d orbitals Fe's Mössbauer splittings were mostly 1.6 to 3 times too large."}, "notes": ["The gradients are for atoms at rest. Vzz is the tensor's principal value of largest size. A coupling is the size of eQVzz/h, for the isotope's tabulated quadrupole moment Q (Stone, IAEA, INDC(NDS)-0833, 2021).", "The gradients are those of the magnetic state, whose order, uneven filling of the orbitals or slight distortion can give a site a gradient or an asymmetry that the structure's symmetry forbids. Where it makes a site's atoms differ, the largest is given. An NQR line leaves out the hyperfine field of that order, which would split it.", "The remaining notes are on the crystal's structure and ground state.", "In our tests on ten oxides and oxychlorides of divalent Cu, the gap in r²SCAN with a U missed measured ones by 0.4 eV on average, and was from 1.0 too narrow to 0.4 too wide.", "r²SCAN+U can choose the wrong magnetic order, or give one to a crystal that really has none."], "caution": "The crystal's structure or ground state is in some doubt; see the notes after the results.", "values": {"sites": {"Cu": {"Vzz_1e21_V_per_m2": -16.7, "asymmetry": 0.0, "Vzz_axis": "along c", "isotope": "63Cu", "quadrupole_coupling_size_MHz": 89.1, "highest_NQR_line_MHz": 44.5}, "Mg": {"Vzz_1e21_V_per_m2": 1.94, "asymmetry": 0.0, "isotope": "25Mg", "quadrupole_coupling_size_MHz": 9.31, "highest_NQR_line_MHz": 2.79}, "O": {"Vzz_1e21_V_per_m2": 9.47, "asymmetry": 0.23, "isotope": "17O", "quadrupole_coupling_size_MHz": 5.86, "highest_NQR_line_MHz": 1.74}}}, "structure": {"origin_choice": 2, "cell": {"a": 4.028, "c": 9.375}, "sites": [["Cu", "4a", 0, 0.75, 0.125], ["Mg", "4b", 0, 0.25, 0.375], ["O", "8e", 0, 0.25, 0.1412]], "relaxed_in": "r²SCAN+U (U = 3 eV on Cu)", "starting_structure": "a calculated one from the Alexandria database"}, "ground_state": {"method": "r²SCAN+U", "program": "dft", "energy_above_hull_meV_per_atom": 49, "magnetic_order": "antiferromagnetic"}, "notes_on_the_results": {"notes": ["By Löwdin's projections, Cu's d orbitals hold 9.34 electrons, and dxy + dx²−y² − (dxz + dyz)/2 − dz² is −0.61, with z along the axis of Vzz. These counts move charge from anions to cations, so they compare only between sites with like neighbours, and to about 0.03 electron. A positive imbalance makes Vzz more positive, but uneven p orbitals, which aren't counted, often outweigh it.", "The remaining notes are on the crystal's structure and ground state.", "Another structure of this formula, one from the Materials Project in space group Cmme, lies 20 meV per atom below the crystal.", "The electrons with a U may settle in several states, and this is the lowest that a search found in this cell."]}, "run_times": {"this_property": ["r²SCAN+U single point with electric field gradients (16 atoms, 240 k-points, spin-polarised): 37 s on 16 vCPUs (AMD EPYC).", "r²SCAN+U single point (16 atoms, 240 k-points, spin-polarised): 38 s on 16 vCPUs (AMD EPYC).", "Together these used 20 vCPU-minutes."]}}